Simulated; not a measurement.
{"formula": "Rb2Ni2TeO6", "space_group": "C2/m", "property": "magnetic ground state among collinear orders", "method": {"name": "r²SCAN+U (U = 2.4 eV on Ni)", "program": "dft", "known_error": "On oxides and halides with a U in our tests, it told rightly whether a magnet has a net moment or is an antiferromagnet in 158 of 184, missed measured ordered moments by 0.3 μB on average, and gave an order to 10 of 11 that really have none. Its competing phases and elements may have used any of our builds. Put on one zero, their energies agreed within 0.13 meV per atom in nine of ten, but about one magnetic run in fifty ended in another state."}, "notes": ["The moments are spins alone, and a site's is that within a sphere whose radius is about 0.4 of its atom's shortest bond.", "A label such as O2 counts that element's sites, in the structure's order.", "The values with spin–orbit coupling rest on a further run, with no atom moved and the spins started along c. All the others leave it out.", "In our tests on oxides of divalent Mn or Ni, the gap in r²SCAN with a U was mostly too narrow, by up to 1.8 eV."], "caution": "Some of these results are doubtful; see the notes after them.", "structure": {"cell": {"a": 5.337, "b": 9.223, "c": 6.821, "beta": 108.46}, "sites": [["Rb", "4g", 0, 0.171, 0], ["Ni", "4h", 0, 0.3336, 0.5], ["Te", "2c", 0, 0, 0.5], ["O", "4i", 0.2469, 0, 0.3416], ["O", "8j", 0.218, 0.1553, 0.6627]], "relaxed_in": "r²SCAN+U (U = 2.4 eV on Ni)", "starting_structure": "a calculated one from the Alexandria database"}, "values": {"magnetic_order": "antiferromagnetic", "kind_of_order_is_decided_in_this_method": true, "net_moment_μB_per_formula_unit": 0.0, "site_moments_μB": {"Ni": [1.7, -1.7], "O2": [0.08, -0.08]}, "with_spin_orbit": {"sizes_of_spin_moments_μB": {"Ni": 1.7}}, "without_it_on_the_same_k_points": {"sizes_of_spin_moments_μB": {"Ni": 1.7}}, "list_of_orders": [{"order": "the ground state's order (spins opposed in 1/3 of the Ni–Ni pairs at 3.08 Å, all at 6.67 Å and all at 6.82 Å)", "energy_meV_per_magnetic_atom": -3.7}, {"order": "spins opposed in 1/3 of the Ni–Ni pairs at 3.08 Å, half at 6.67 Å and none at 6.82 Å", "energy_meV_per_magnetic_atom": -3.7}, {"order": "spins opposed in 1/3 of the Ni–Ni pairs at 3.08 Å, half at 6.67 Å and all at 6.82 Å", "energy_meV_per_magnetic_atom": -3.7}, {"order": "spins opposed in 1/3 of the Ni–Ni pairs at 3.08 Å, none at 6.67 Å and none at 6.82 Å", "energy_meV_per_magnetic_atom": -3.7}, {"order": "parallel spins", "energy_meV_per_magnetic_atom": 0}, {"order": "spins opposed in all of the Ni–Ni pairs at 3.08 Å, none at 6.67 Å and all at 6.82 Å", "energy_meV_per_magnetic_atom": 0.6}]}, "ground_state": {"method": "r²SCAN+U", "program": "dft", "energy_above_hull_meV_per_atom": 0}, "notes_on_the_results": {"notes": ["By their coarse meshes of k-points, the list's energies can be several meV off.", "Spins are opposed in 1/3 of the Ni–Ni pairs at 3.08 Å.", "This is the lowest state found from 13 collinear starts. The list's distances and energies, per Ni, are from rougher runs with fewer k-points, on the structure relaxed from parallel spins. With the full k-points, and relaxed only where that promised a gain, this state lies 3.7 meV per Ni below parallel spins. Relaxing this order promised next to no gain, so its structure is the one to which the parallel start relaxed. The list leaves out further states, from −0.1 up."]}}